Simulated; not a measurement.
{"formula": "Ba6Au2Zn", "space_group": "Fmmm", "property": "electric field gradients and quadrupole couplings", "method": {"name": "r²SCAN+rVV10", "program": "dft", "known_error": "These runs use's own PAW data, which differ from the ground state's."}, "notes": ["The gradients are for atoms at rest. Vzz is the tensor's principal value of largest size. A coupling is the size of eQVzz/h, for the isotope's tabulated quadrupole moment Q (Stone, IAEA, INDC(NDS)-0833, 2021). A site's number counts its element's sites in the structure's order.", "Spin–orbit coupling is left out, which can move the gradients at and beside Au. In our tests it moved some heavy elements' by next to nothing, and Bi's in Bi₂Se₃ by over half."], "caution": "Some of these results are doubtful; see the notes after them.", "values": {"sites": {"Ba1": {"Vzz_1e21_V_per_m2": -0.57, "asymmetry": 0.79, "isotope": "137Ba", "quadrupole_coupling_size_MHz": 3.27, "highest_NQR_line_MHz": 1.8}, "Ba2": {"Vzz_1e21_V_per_m2": -0.43, "asymmetry": 0.88, "isotope": "137Ba", "quadrupole_coupling_size_MHz": 2.47, "highest_NQR_line_MHz": 1.39}, "Au": {"Vzz_1e21_V_per_m2": 5.29, "asymmetry": 0.11, "Vzz_axis": "along b", "isotope": "197Au", "quadrupole_coupling_size_MHz": 70.0, "highest_NQR_line_MHz": 35.1}, "Zn": {"Vzz_1e21_V_per_m2": 0.99, "asymmetry": 0.57, "isotope": "67Zn", "quadrupole_coupling_size_MHz": 2.91, "highest_NQR_line_MHz": 0.826}}}, "structure": {"cell": {"a": 5.713, "b": 15.089, "c": 17.162}, "sites": [["Ba", "8h", 0, 0.3738, 0], ["Ba", "16m", 0, 0.1229, 0.1693], ["Au", "8i", 0, 0, 0.3382], ["Zn", "4a", 0, 0, 0]], "relaxed_in": "r²SCAN+rVV10", "starting_structure": "a calculated one from the Alexandria database"}, "ground_state": {"method": "r²SCAN+rVV10", "program": "dft", "energy_above_hull_meV_per_atom": 0, "magnetic_order": "none"}, "notes_on_the_results": {"notes": ["By Löwdin's projections in the DFT code, Au's d orbitals hold 9.68 electrons, and dxy + dx²−y² − (dxz + dyz)/2 − dz² is 0.00, with z along the axis of Vzz. These counts move charge from anions to cations, so they compare only between sites with like neighbours, and to about 0.03 electron. A positive imbalance makes Vzz more positive, but uneven p orbitals, which aren't counted, often outweigh it.", "The gradient at Au is less sure than the known error says. Those of linear gold(I) were 11 to 38% too small, and those of square-planar gold(III) up to 1.9 mm/s off, most of all where the measured one is near zero.", "At Ba1, Ba2 and Zn, a coarser mesh of k-points may change the gradient by up to a quarter, or by 0.04 × 10²¹ V/m² where it is small.", "Where the asymmetry is near 1, Vzz's sign and axis say little."]}, "run_times": {"this_property": ["r²SCAN+rVV10 single point with electric field gradients (9 atoms, 1,215 k-points): 4.5 min on 4 vCPUs (Intel Xeon).", "r²SCAN+rVV10 single point with electric field gradients on a coarser k-mesh as a check (9 atoms, 648 k-points): 3.1 min on 4 vCPUs (Intel Xeon).", "r²SCAN+rVV10 single point (9 atoms, 324 k-points): 17 s on 16 vCPUs (AMD EPYC).", "Together these used 35 vCPU-minutes."]}}